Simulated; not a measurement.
{"fragment": "N2", "formula": "N2", "face": "CoSi₂(111)", "about": "Part of a network of reactions for the thermal atomic layer deposition of CoSi2 on itself. The slab was cut from the crystal at rev-vdW-DF2's lattice (a = 5.349 Å), and is 10.7 Å thick, with its lowest 50% of atoms held and Si outermost. In rev-vdW-DF2 it had the lowest surface energy of 18 endings of 9 low-index faces that aren't polar, each in its smallest cell, at chemical potentials midway between those of the film's equilibria with its two neighbouring solids. In rev-vdW-DF2's tests of this slab with Cl, CO and an adatom, a finer k-mesh than the energies' moved an energy of adsorption by up to 0.02 eV (1.6%), a wider cell (where the site was the same) by 0.01 eV (1.2%), and more held layers by 0.09 eV (7.5%), where the percentages are of those energies' mean size.", "method": "Plane-wave PAW DFT. rev-vdW-DF2 made the structures and vibrations, from starts that learned potentials proposed, and r²SCAN+rVV10, optB88-vdW and RPBE are single points on those structures. optB88-vdW is close kin to rev-vdW-DF2, so their agreement shows little, and RPBE has no dispersion, so it binds large fragments too weakly. A star marks what is adsorbed. Each fragment is alone in its cell on a clean face, where a film that grows is crowded and rough. Energies are electronic, with no zero-point energy unless they say so. The slab is Co36Si72, with its lowest 54 atoms held, in a cell of 1.12 nm² by 27.5 Å, with a dipole correction. Its k-mesh is 2×2 shifted for structures and 3×3 shifted for energies, which are extrapolated from a Gaussian smearing of 0.2 eV. Each energy had a search for lower electronic states. rev-vdW-DF2's also tested for a magnet, and the other methods have spin only where it found one. Free molecules and solids were relaxed in rev-vdW-DF2 too, in cells and meshes of their own, and each method has one cutoff for them and the slab. Atoms count as bonded within 1.22 times the sum of their covalent radii plus 0.1 Å, and hollows of different stacking aren't told apart. Wavenumbers are with the slab held still, so by the reduced mass the stretch of a bond to one of its atoms is too low, by up to about half where that atom is much the lighter.", "search": "The learned potential PET-MAD relaxed 40 starts, which were made by docking it at random sites. It then tried 16 changes to the lowest. Another learned potential relaxed 48 more starts. DFT relaxed 5 of the proposed structures.", "known_errors": ["Against 9 binding energies of H, O and small molecules on Ru, Rh and Ir, derived from measurements, the mean absolute error was 0.33 eV (29% of the mean size) in rev-vdW-DF2, 0.49 (43%) in r²SCAN+rVV10, 0.33 (29%) in optB88-vdW and 0.29 (25%) in RPBE. In rev-vdW-DF2, all of them were too strong. RPBE's error is mostly that of NH₃ and two alkanes, which it binds too weakly or not at all. In rev-vdW-DF2, 7 differences between them of over 0.2 eV (0.61 on average) were 25% off, and 100% had the right sign. So rev-vdW-DF2 missed our pass mark (0.2 eV and 25%, with differences under 50% off and 85% right in sign). Trends between faces are barely tested. No measured case had a halogen, a precursor or a large ligand, or was on Mo or a compound.", "A random 75 early fragments were searched again, about three times as hard and from another seed. In rev-vdW-DF2 that found a state over 0.1 eV lower (3% of a mean formation energy) in 6 of them, by at most 0.8 eV. The larger ones among them had had about 50 to 65 starts on PET-MAD, where later ones have 112."], "adsorption_energy_eV": {"reaction": "N2(g) → N2*", "rev-vdW-DF2": -0.09, "r²SCAN+rVV10": -0.1, "optB88-vdW": -0.13, "RPBE": 0.04, "range": "0.17 eV, of values near zero (0.04 eV without RPBE)", "signs": "differ, but only by RPBE's"}, "formation_energy_eV": {"reaction": "2 NH3(g) → N2* + 3 H2(g)", "rev-vdW-DF2": 1.59, "r²SCAN+rVV10": 1.89, "optB88-vdW": 1.42, "RPBE": 1.65, "range": "0.47 eV, 29% of their mean size (0.47 eV without RPBE)", "signs": "agree"}, "desorption": {"about": "Whole, by detailed balance with an ideal gas, assuming that every collision sticks with no barrier, on 15 sites a nm². It may react sooner. The adsorbate's atoms vibrate harmonically on a rigid slab, with imaginary modes and those under 50 cm⁻¹ raised to that, which understates the entropy of what is loosely bound.", "°C": [200, 300, 400], "rev-vdW-DF2_zero_point_change_on_adsorbing_eV": 0.02, "free_energy_of_adsorption_at_10_Pa_eV": {"rev-vdW-DF2": [0.77, 0.93, 1.1], "r²SCAN+rVV10": [0.76, 0.93, 1.1], "optB88-vdW": [0.73, 0.9, 1.06]}, "log10_rate_constant_per_s": {"rev-vdW-DF2": [12.3, 12.4, 12.3], "r²SCAN+rVV10": [12.3, 12.3, 12.3], "optB88-vdW": [12.0, 12.0, 12.1], "range": [0.3, 0.4, 0.2]}, "unbound_at_this_structure_or_too_weakly_bound_for_a_rate_in": ["RPBE"]}, "in_rev-vdW-DF2": {"bonded": "no bond to the slab", "bonds_to_the_slab_Å": "none, and the nearest contact is 3.73 Å", "own_bonds_Å": {"N1–N2": 1.1}, "bader_charge_e": -0.03, "bader_charges_e": {"N1": -0.01, "N2": -0.01}, "work_function_eV": {"clean": 5.15, "with_it": 5.14}, "largest_move_of_a_slab_atom_Å": 0.0, "wavenumbers_cm-1": "36i 21 26 46 59 2345", "structure_Å": "N1 0.00 0.00 3.37; N2 -0.44 1.01 3.38"}, "run_times": ["a search for a fragment's poses with the learned potential PET-MAD (110 atoms): 277 s on 16 vCPUs (AMD EPYC).", "relaxations with a learned potential, and not DFT (110 atoms): 4 s on one shared H100.", "rev-vdW-DF2 relaxation of a slab, 6 runs (108 to 110 atoms): 32 to 277 s each on 16 vCPUs (AMD EPYC, Intel Xeon).", "rev-vdW-DF2 single point on a slab, with a search for lower electronic states, 3 runs (108 to 110 atoms): 19 to 417 s each on 16 vCPUs (AMD EPYC).", "r²SCAN+rVV10 single point on a slab, with a search for lower electronic states, 2 runs (108 to 110 atoms): 115 to 241 s each on 16 vCPUs (AMD EPYC).", "optB88-vdW single point on a slab, with a search for lower electronic states, 2 runs (108 to 110 atoms): 45 to 78 s each on 16 vCPUs (AMD EPYC).", "RPBE single point on a slab, with a search for lower electronic states, 2 runs (108 to 110 atoms): 34 to 64 s each on 16 vCPUs (AMD EPYC).", "rev-vdW-DF2 force constants of an adsorbate by finite differences in the DFT code (110 atoms): 181 s on 16 vCPUs (AMD EPYC)."]}